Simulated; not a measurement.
{"formula": "CuIn4SbS8", "space_group": "R3m", "property": "band gap", "method": {"name": "HSE06, without phonons or spin–orbit coupling, but for the values that name the coupling", "program": "dft", "known_error": "In our tests on 80 compounds of Cu or Ag, HSE06 missed the measured gap by 0.35 eV on average, and was usually too narrow."}, "notes": ["HSE06's band edges were sought on its k-mesh, at points where the ground state's bands lie at or near their edges, and where its own levels pointed to a narrower gap. So a place that symmetry doesn't fix is usually taken from those bands, and is only rough.", "The change that spin–orbit coupling makes to the gap is from HSE06 made self-consistent with it.", "Coordinates of k are in the reciprocal axes of the conventional cell.", "The remaining notes are on the crystal's structure and ground state.", "r²SCAN puts Cu's and Ag's filled d levels too high, so such a compound's gap is typically 0.6 to 1.1 eV too narrow, and can close."], "structure": {"cell": {"a": 7.677, "c": 18.635}, "sites": [["Cu", "3a", 0, 0, 0], ["In", "3a", 0, 0, 0.2478], ["In", "9b", 0.1744, 0.8256, 0.4564], ["Sb", "3a", 0, 0, 0.6308], ["S", "3a", 0, 0, 0.3829], ["S", "3a", 0, 0, 0.8722], ["S", "9b", 0.1666, 0.8334, 0.7108], ["S", "9b", 0.1738, 0.8262, 0.201]], "relaxed_in": "r²SCAN", "starting_structure": "a calculated one from the Alexandria database"}, "values": {"band_gap_eV": 0.36, "gap_type": "indirect", "valence_top_at": "near k = (0.25, 0.5, 0.5)", "conduction_bottom_at": "Γ", "least_direct_gap_eV": 1.12, "least_direct_gap_at": "Γ", "band_gap_with_spin_orbit_eV": 0.36, "least_direct_gap_with_spin_orbit_eV": 1.12}, "ground_state": {"method": "r²SCAN", "program": "dft", "energy_above_hull_meV_per_atom": 39, "band_gap_eV": 0.0, "band_gap_with_spin_orbit_eV": 0.0, "magnetic_order": "none"}, "run_times": {"this_property": ["HSE06 single point with band energies, 3 runs (14 atoms): from 41 s (3×3×3 k-mesh, bands at 6 k-points) to 60 s (4×4×4 k-mesh, bands at 2 k-points) on 16 vCPUs (AMD EPYC), summing to 2.6 min.", "HSE06 single point, 3 runs (14 atoms): from 35 s (3×3×3 k-mesh) to 73 s (50 k-points) on 16 vCPUs (AMD EPYC), summing to 2.9 min.", "HSE06+SOC single point with band energies (14 atoms, 50 k-points, bands at 1 k-point): 3.6 min on 32 vCPUs (AMD EPYC).", "Together these used 3.4 vCPU-hours."]}}